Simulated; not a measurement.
{"formula": "HfZr2", "space_group": "P-62m", "property": "orbital make-up of the electronic states", "method": {"name": "r²SCAN, with Löwdin's projections of the states", "program": "our DFT code", "known_error": "In our tests on 61 crystals, our DFT code and VASP agreed within 0.05 eV on a centre and 1 point on a share nine times in ten, but another choice of orbitals often changes a share by 10 to 60% of itself, and typically moves a centre by 0.1 eV, or by 0.3 for an early metal's d and 0.7 for a metal's p."}, "notes": ["Our DFT code projects the states on free atoms' orbitals, made orthogonal by Löwdin's method, and our own script averages over energy, so counts and shares are approximate.", "A shell's centre is the mean energy of the middle 80% of its filled states, over all its element's atoms, and its marks are the means around their 10% and 90% points. Its count includes its share of the bonds, so a formally empty shell has one too.", "Energies are from the Fermi level, and states are counted down to −17 eV. A shell may have gaps between its marks, so its centre is a mean and needn't be a level. Weight in a distant band can pull a mark far out, and the centre too.", "Densities of states are of both spins, and are converged to about 5%, except beside narrow peaks and in dips. Those at the Fermi level are averaged over about 0.1 eV, so beside a steep edge they take in its tail.", "The rest of the states lies in shells that aren't named, such as most elements' outer s, or in no orbital, as between the atoms. Most metals' empty p shells aren't projected on, so their neighbours' counts and shares take in part of that weight.", "These states are calculated without spin–orbit coupling, which would split Hf 5d."], "structure": {"cell": {"a": 5.596, "c": 5.113}, "sites": [["Hf", "2c", "1/3", "2/3", 0], ["Zr", "1a", 0, 0, 0], ["Zr", "3g", 0.3368, 0, 0.5]], "relaxed_in": "r²SCAN", "starting_structure": "a calculated one from the Open Quantum Materials Database"}, "values": {"filled_shells": {"Hf 5d": {"electrons_per_atom": 3.0, "centre_eV": -1.63, "lower_mark_eV": -3.0, "upper_mark_eV": -0.5}, "Zr 4d": {"electrons_per_atom": 3.1, "centre_eV": -1.62, "lower_mark_eV": -3.1, "upper_mark_eV": -0.5}}, "states_at_the_fermi_level_per_eV_per_atom": 0.72, "mean_states_per_eV_per_atom_in_ranges_from_the_fermi_level": {"−1.5 to 0 eV": 1.11, "−0.3 to 0 eV": 0.63, "0 to 0.3 eV": 1.11, "0 to 1.5 eV": 1.52}, "shares_at_the_fermi_level_percent": {"Zr 4d": 64, "Hf 5d": 25, "the rest": 11}, "states_at_the_fermi_level_per_eV_per_atom_of_its_element": {"Hf 5d": 0.55, "Zr 4d": 0.69}}, "ground_state": {"method": "r²SCAN", "program": "our DFT code", "energy_above_hull_meV_per_atom": 41, "magnetic_order": "none"}, "notes_on_the_results": {"notes": ["Within 1.5 eV of the Fermi level the density of states, per eV and atom and averaged over about 0.1 eV, is highest (1.80) at the upper end of that range. Within 1.5 eV of the Fermi level it is lowest (0.55) at −0.40 eV.", "The remaining notes are on the crystal's structure and ground state.", "The crystal lies 41 meV per atom above another structure of this formula, one from OQMD in space group P6/mmm."]}, "run_times": {"this_property": ["Our DFT code, r²SCAN single point with density of states (6 atoms, 448 k-points, 2,548-point k-mesh for the density of states): 82 s on 4 vCPUs (AMD EPYC)."]}}